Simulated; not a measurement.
{"series": "Fluorite oxides with 1 Mg on cation sites and 1 anion vacancy, in a cell of 32 formula units, as a (001) film at +2% strain", "what_changes": "the host", "about": "These values are gathered from the members' own records, and the series may have further members that aren't given here. A pair of members is compared in the methods that have both. The methods disagree on it if two put it in opposite orders, each by more than any stated margin, and it's otherwise too close to tell if one is within that margin. Signs are counted likewise. A percentage is null where the mean size is within the margin. Agreement between methods doesn't show that they're right.", "quantities": [{"quantity": "the monoclinic (P2₁/c) phase's energy over that of the polar phase in the film's named orientation, in meV per formula unit", "methods_and_checks": ["DFT, from structures that the learned potential PET-MAD proposed. Each semilocal functional has its own relaxations, and any other method is a single point on those of r²SCAN+rVV10. A film is a bulk cell, strained from its own composition's stress-free polar phase. This phase takes its lowest orientation on that plane in r²SCAN+rVV10, while the polar one that it's set against isn't turned. The other methods mostly keep that orientation, which needn't be their lowest. The nearest checks against measurements follow, for r²SCAN+rVV10. The tetragonal phase's energy over the monoclinic's at 0 K, against the heats of that change in hot HfO2 and ZrO2: 28% too high on 2 values (mark 30%); the change is 98% off. This missed our marks. Whether the dopants with which one lab found a high remanent polarisation (Y, La, Sr, Ba, Nd, Sm and Er) favour polar over monoclinic HfO2, at 6.25%, more than those with a low one (Al, Ga, In, Mg, Co and Ni): 42 of 42 pairs go the right way. This met our marks. The order within either group wasn't tested. Which way HfO2's phases move with more Y, Sr, Ba, Mg or Ce, against experiment: 5 of 6 go the right way. This met our marks. The wrong one is Mg's."], "members": [{"member": "Hf0.5Zr0.5O2", "r²SCAN+rVV10": -69.4, "r²SCAN": -85.1, "PBEsol": -85.1, "LDA": -74.6, "HSE06": -94.7}, {"member": "HfO2", "r²SCAN+rVV10": -77.5, "r²SCAN": -93.8, "PBEsol": -91.4, "LDA": -82.1, "HSE06": -93.2}, {"member": "ZrO2", "r²SCAN+rVV10": -64.5, "r²SCAN": -79.5, "PBEsol": -81.4, "LDA": -70.2, "HSE06": -96.2}], "agreement": {"margin": 2.0, "all methods": {"on_each_member's_sign": {"agree": 3, "disagree": 0}, "on_each_pair's_order": {"agree": 0, "disagree": 1, "too_close_to_tell": 2}}, "r²SCAN against r²SCAN+rVV10": {"on_each_member's_sign": {"agree": 3, "disagree": 0}, "on_each_pair's_order": {"agree": 3, "disagree": 0}, "mean_difference": -15.7, "mean_absolute_difference_as_percent_of_the_mean_size": 22.2, "mean_absolute_difference_in_changes_between_members_as_percent_of_their_mean_size": 10.0}, "PBEsol against r²SCAN+rVV10": {"on_each_member's_sign": {"agree": 3, "disagree": 0}, "on_each_pair's_order": {"agree": 3, "disagree": 0}, "mean_difference": -15.5, "mean_absolute_difference_as_percent_of_the_mean_size": 22.0, "mean_absolute_difference_in_changes_between_members_as_percent_of_their_mean_size": 23.1}, "LDA against r²SCAN+rVV10": {"on_each_member's_sign": {"agree": 3, "disagree": 0}, "on_each_pair's_order": {"agree": 3, "disagree": 0}, "mean_difference": -5.17, "mean_absolute_difference_as_percent_of_the_mean_size": 7.3, "mean_absolute_difference_in_changes_between_members_as_percent_of_their_mean_size": 8.5}, "HSE06 against r²SCAN+rVV10": {"on_each_member's_sign": {"agree": 3, "disagree": 0}, "on_each_pair's_order": {"agree": 0, "disagree": 1, "too_close_to_tell": 2}, "mean_difference": -24.2, "mean_absolute_difference_as_percent_of_the_mean_size": 34.4, "mean_absolute_difference_in_changes_between_members_as_percent_of_their_mean_size": 123.1}}}, {"quantity": "the best-oriented polar phase's energy over that of the polar phase in the film's named orientation, in meV per formula unit", "methods_and_checks": ["DFT, from structures that the learned potential PET-MAD proposed. Each semilocal functional has its own relaxations, and any other method is a single point on those of r²SCAN+rVV10. A film is a bulk cell, strained from its own composition's stress-free polar phase. This phase takes its lowest orientation on that plane in r²SCAN+rVV10, while the polar one that it's set against isn't turned. The other methods mostly keep that orientation, which needn't be their lowest. The nearest checks against measurements follow, for r²SCAN+rVV10. The tetragonal phase's energy over the monoclinic's at 0 K, against the heats of that change in hot HfO2 and ZrO2: 28% too high on 2 values (mark 30%); the change is 98% off. This missed our marks. Whether the dopants with which one lab found a high remanent polarisation (Y, La, Sr, Ba, Nd, Sm and Er) favour polar over monoclinic HfO2, at 6.25%, more than those with a low one (Al, Ga, In, Mg, Co and Ni): 42 of 42 pairs go the right way. This met our marks. The order within either group wasn't tested. Which way HfO2's phases move with more Y, Sr, Ba, Mg or Ce, against experiment: 5 of 6 go the right way. This met our marks. The wrong one is Mg's."], "members": [{"member": "Hf0.5Zr0.5O2", "r²SCAN+rVV10": -14.5, "r²SCAN": -14.3, "PBEsol": -13.4, "LDA": -13.3, "HSE06": -13.0}, {"member": "HfO2", "r²SCAN+rVV10": -15.5, "r²SCAN": -15.3, "PBEsol": -14.2, "LDA": -14.3, "HSE06": -11.5}, {"member": "ZrO2", "r²SCAN+rVV10": -13.5, "r²SCAN": -13.3, "PBEsol": -12.6, "LDA": -12.5, "HSE06": -14.0}], "agreement": {"margin": 2.0, "all methods": {"on_each_member's_sign": {"agree": 3, "disagree": 0}, "on_each_pair's_order": {"agree": 0, "disagree": 0, "too_close_to_tell": 3}}, "r²SCAN against r²SCAN+rVV10": {"on_each_member's_sign": {"agree": 3, "disagree": 0}, "on_each_pair's_order": {"agree": 0, "disagree": 0, "too_close_to_tell": 3}, "mean_difference": 0.2, "mean_absolute_difference_as_percent_of_the_mean_size": 1.4, "mean_absolute_difference_in_changes_between_members_as_percent_of_their_mean_size": null}, "PBEsol against r²SCAN+rVV10": {"on_each_member's_sign": {"agree": 3, "disagree": 0}, "on_each_pair's_order": {"agree": 0, "disagree": 0, "too_close_to_tell": 3}, "mean_difference": 1.1, "mean_absolute_difference_as_percent_of_the_mean_size": 7.6, "mean_absolute_difference_in_changes_between_members_as_percent_of_their_mean_size": null}, "LDA against r²SCAN+rVV10": {"on_each_member's_sign": {"agree": 3, "disagree": 0}, "on_each_pair's_order": {"agree": 0, "disagree": 0, "too_close_to_tell": 3}, "mean_difference": 1.13, "mean_absolute_difference_as_percent_of_the_mean_size": 7.8, "mean_absolute_difference_in_changes_between_members_as_percent_of_their_mean_size": null}, "HSE06 against r²SCAN+rVV10": {"on_each_member's_sign": {"agree": 3, "disagree": 0}, "on_each_pair's_order": {"agree": 0, "disagree": 0, "too_close_to_tell": 3}, "mean_difference": 1.67, "mean_absolute_difference_as_percent_of_the_mean_size": 13.8, "mean_absolute_difference_in_changes_between_members_as_percent_of_their_mean_size": null}}}, {"quantity": "the polar phase's gap, in eV", "methods_and_checks": ["DFT, from structures that the learned potential PET-MAD proposed. Each semilocal functional has its own relaxations, and any other method is a single point on those of r²SCAN+rVV10. A film is a bulk cell, strained from its own composition's stress-free polar phase. The gap counts a defect's level. The nearest checks against measurements follow. The HSE06 gap, against a film of Hf0.5Zr0.5O2: 6% too high on 1 value (mark 10%). This met our marks."], "members": [{"member": "Hf0.5Zr0.5O2", "r²SCAN+rVV10": 4.05, "r²SCAN": 4.14, "PBEsol": 3.65, "LDA": 3.6, "HSE06": 5.21}, {"member": "HfO2", "r²SCAN+rVV10": 4.16, "r²SCAN": 4.27, "PBEsol": 3.76, "LDA": 3.7, "HSE06": 5.35}, {"member": "ZrO2", "r²SCAN+rVV10": 3.97, "r²SCAN": 4.06, "PBEsol": 3.58, "LDA": 3.53, "HSE06": 5.12}], "agreement": {"margin": 0.03, "all methods": {"on_each_member's_sign": {"agree": 3, "disagree": 0}, "on_each_pair's_order": {"agree": 3, "disagree": 0}}, "r²SCAN against r²SCAN+rVV10": {"on_each_member's_sign": {"agree": 3, "disagree": 0}, "on_each_pair's_order": {"agree": 3, "disagree": 0}, "mean_difference": 0.0967, "mean_absolute_difference_as_percent_of_the_mean_size": 2.4, "mean_absolute_difference_in_changes_between_members_as_percent_of_their_mean_size": 10.5}, "PBEsol against r²SCAN+rVV10": {"on_each_member's_sign": {"agree": 3, "disagree": 0}, "on_each_pair's_order": {"agree": 3, "disagree": 0}, "mean_difference": -0.397, "mean_absolute_difference_as_percent_of_the_mean_size": 9.8, "mean_absolute_difference_in_changes_between_members_as_percent_of_their_mean_size": 5.3}, "LDA against r²SCAN+rVV10": {"on_each_member's_sign": {"agree": 3, "disagree": 0}, "on_each_pair's_order": {"agree": 3, "disagree": 0}, "mean_difference": -0.45, "mean_absolute_difference_as_percent_of_the_mean_size": 11.1, "mean_absolute_difference_in_changes_between_members_as_percent_of_their_mean_size": 10.5}, "HSE06 against r²SCAN+rVV10": {"on_each_member's_sign": {"agree": 3, "disagree": 0}, "on_each_pair's_order": {"agree": 3, "disagree": 0}, "mean_difference": 1.17, "mean_absolute_difference_as_percent_of_the_mean_size": 28.7, "mean_absolute_difference_in_changes_between_members_as_percent_of_their_mean_size": 21.1}}}, {"quantity": "the barrier to uniform reversal by the tetragonal structure, in meV per formula unit", "methods_and_checks": ["DFT, from structures that the learned potential PET-MAD proposed. Each semilocal functional has its own relaxations, and any other method is a single point on those of r²SCAN+rVV10. A film is a bulk cell, strained from its own composition's stress-free polar phase. A barrier is its top over the starting state, so it leaves out the larger climb from any lower structure on the way. Barriers have no measured values. The nearest checks against measurements follow, for r²SCAN+rVV10. The steepest slope of a uniform reversal's energy against its polarisation, on the route where it's least, against the coercive fields along c of (111) HfO2 films with Ce, Y or Zr: 7.7 times as large on 5 values (mark 50%). This missed our marks. Films switch by nuclei and moving walls."], "members": [{"member": "Hf0.5Zr0.5O2", "note": "Its own record lists a doubt. In r²SCAN the band by the tetragonal structure doubles back, so its top (45.7 meV per formula unit) isn't counted as this route's barrier. In PBEsol the band by the tetragonal structure settled on another way than in r²SCAN+rVV10, so its top (48.7 meV per formula unit) isn't counted as this route's barrier. In LDA the band by the tetragonal structure falls into another phase, and has its top between two forms of that, so its top (48.9 meV per formula unit) isn't counted as this route's barrier.", "r²SCAN+rVV10": 49.3, "HSE06": 50.6}, {"member": "HfO2", "note": "No value, for a reason that its own record gives."}, {"member": "ZrO2", "note": "Its own record lists a doubt. In r²SCAN the band by the tetragonal structure doubles back, so its top (28.9 meV per formula unit) isn't counted as this route's barrier. In PBEsol the band by the tetragonal structure doubles back, so its top (32.6 meV per formula unit) isn't counted as this route's barrier. In r²SCAN+rVV10 and LDA the band by the tetragonal structure turns sharply at its highest image, which thus wasn't climbing when the band ended. So that barrier is only that image's height, and may be no saddle's.", "r²SCAN+rVV10": 31.0, "LDA": 33.0, "HSE06": 34.5}], "agreement": {"margin": 2.0, "all methods": {"on_each_member's_sign": {"agree": 2, "disagree": 0}, "on_each_pair's_order": {"agree": 1, "disagree": 0}}, "HSE06 against r²SCAN+rVV10": {"on_each_member's_sign": {"agree": 2, "disagree": 0}, "on_each_pair's_order": {"agree": 1, "disagree": 0}, "mean_difference": 2.4, "mean_absolute_difference_as_percent_of_the_mean_size": 6.0, "mean_absolute_difference_in_changes_between_members_as_percent_of_their_mean_size": 12.0}}}, {"quantity": "the barrier to uniform reversal across the cation planes, in meV per formula unit", "methods_and_checks": ["DFT, from structures that the learned potential PET-MAD proposed. Each semilocal functional has its own relaxations, and any other method is a single point on those of r²SCAN+rVV10. A film is a bulk cell, strained from its own composition's stress-free polar phase. A barrier is its top over the starting state, so it leaves out the larger climb from any lower structure on the way. Barriers have no measured values. The nearest checks against measurements follow, for r²SCAN+rVV10. The steepest slope of a uniform reversal's energy against its polarisation, on the route where it's least, against the coercive fields along c of (111) HfO2 films with Ce, Y or Zr: 7.7 times as large on 5 values (mark 50%). This missed our marks. Films switch by nuclei and moving walls."], "members": [{"member": "Hf0.5Zr0.5O2", "r²SCAN+rVV10": 150.1, "r²SCAN": 167.5, "PBEsol": 150.8, "LDA": 140.1, "HSE06": 184.9}, {"member": "HfO2", "r²SCAN+rVV10": 164.4, "r²SCAN": 182.3, "PBEsol": 164.6, "LDA": 153.9, "HSE06": 197.6}, {"member": "ZrO2", "r²SCAN+rVV10": 134.4, "r²SCAN": 151.9, "PBEsol": 136.4, "LDA": 124.6, "HSE06": 172.9}], "agreement": {"margin": 2.0, "all methods": {"on_each_member's_sign": {"agree": 3, "disagree": 0}, "on_each_pair's_order": {"agree": 3, "disagree": 0}}, "r²SCAN against r²SCAN+rVV10": {"on_each_member's_sign": {"agree": 3, "disagree": 0}, "on_each_pair's_order": {"agree": 3, "disagree": 0}, "mean_difference": 17.6, "mean_absolute_difference_as_percent_of_the_mean_size": 11.8, "mean_absolute_difference_in_changes_between_members_as_percent_of_their_mean_size": 1.7}, "PBEsol against r²SCAN+rVV10": {"on_each_member's_sign": {"agree": 3, "disagree": 0}, "on_each_pair's_order": {"agree": 3, "disagree": 0}, "mean_difference": 0.967, "mean_absolute_difference_as_percent_of_the_mean_size": 0.6, "mean_absolute_difference_in_changes_between_members_as_percent_of_their_mean_size": 6.0}, "LDA against r²SCAN+rVV10": {"on_each_member's_sign": {"agree": 3, "disagree": 0}, "on_each_pair's_order": {"agree": 3, "disagree": 0}, "mean_difference": -10.1, "mean_absolute_difference_as_percent_of_the_mean_size": 6.7, "mean_absolute_difference_in_changes_between_members_as_percent_of_their_mean_size": 2.3}, "HSE06 against r²SCAN+rVV10": {"on_each_member's_sign": {"agree": 3, "disagree": 0}, "on_each_pair's_order": {"agree": 3, "disagree": 0}, "mean_difference": 35.5, "mean_absolute_difference_as_percent_of_the_mean_size": 23.7, "mean_absolute_difference_in_changes_between_members_as_percent_of_their_mean_size": 17.7}}}, {"quantity": "the barrier on the lowest free path found, in meV per formula unit", "methods_and_checks": ["DFT, from structures that the learned potential PET-MAD proposed. Each semilocal functional has its own relaxations, and any other method is a single point on those of r²SCAN+rVV10. A film is a bulk cell, strained from its own composition's stress-free polar phase. A barrier is its top over the starting state, so it leaves out the larger climb from any lower structure on the way. On a free path the rows of atoms needn't reverse in step, so its barrier depends on the cell's size. The main method is r²SCAN+rVV10. The other methods have only the saddle that is highest in the main one. Barriers have no measured values. The nearest checks against measurements follow, for r²SCAN+rVV10. The steepest slope of a uniform reversal's energy against its polarisation, on the route where it's least, against the coercive fields along c of (111) HfO2 films with Ce, Y or Zr: 7.7 times as large on 5 values (mark 50%). This missed our marks. Films switch by nuclei and moving walls."], "members": [{"member": "Hf0.5Zr0.5O2", "note": "Its rows are in step at its top. Its own record lists a doubt. In PET-MAD the free path passes through a structure 73 meV per formula unit below both polar states. The barrier that is given counts from the start, and the climb out of that structure is larger. The structure found as the free path's top lies no higher than an end of its path in HSE06 (10.3 meV per formula unit), so it's no top there, and isn't given as a barrier.", "r²SCAN+rVV10": 16.6, "r²SCAN": 11.7, "PBEsol": 15.3, "LDA": 22.8}, {"member": "HfO2", "note": "Its rows are in step at its top. Its own record lists a doubt. In PET-MAD the free path passes through a structure 86 meV per formula unit below both polar states. The barrier that is given counts from the start, and the climb out of that structure is larger.", "r²SCAN+rVV10": 17.4, "r²SCAN": 12.6, "PBEsol": 16.1, "LDA": 23.7, "HSE06": 13.5}, {"member": "ZrO2", "note": "Its rows are in step at its top. Its own record lists a doubt. In PET-MAD the free path passes through a structure 67 meV per formula unit below both polar states. The barrier that is given counts from the start, and the climb out of that structure is larger. The structure found as the free path's top lies no higher than an end of its path in HSE06 (9.3 meV per formula unit), so it's no top there, and isn't given as a barrier.", "r²SCAN+rVV10": 17.5, "r²SCAN": 13.1, "PBEsol": 16.3, "LDA": 23.5}], "agreement": {"margin": 2.0, "all methods": {"on_each_member's_sign": {"agree": 3, "disagree": 0}, "on_each_pair's_order": {"agree": 0, "disagree": 0, "too_close_to_tell": 3}}, "r²SCAN against r²SCAN+rVV10": {"on_each_member's_sign": {"agree": 3, "disagree": 0}, "on_each_pair's_order": {"agree": 0, "disagree": 0, "too_close_to_tell": 3}, "mean_difference": -4.7, "mean_absolute_difference_as_percent_of_the_mean_size": 27.4, "mean_absolute_difference_in_changes_between_members_as_percent_of_their_mean_size": null}, "PBEsol against r²SCAN+rVV10": {"on_each_member's_sign": {"agree": 3, "disagree": 0}, "on_each_pair's_order": {"agree": 0, "disagree": 0, "too_close_to_tell": 3}, "mean_difference": -1.27, "mean_absolute_difference_as_percent_of_the_mean_size": 7.4, "mean_absolute_difference_in_changes_between_members_as_percent_of_their_mean_size": null}, "LDA against r²SCAN+rVV10": {"on_each_member's_sign": {"agree": 3, "disagree": 0}, "on_each_pair's_order": {"agree": 0, "disagree": 0, "too_close_to_tell": 3}, "mean_difference": 6.17, "mean_absolute_difference_as_percent_of_the_mean_size": 35.9, "mean_absolute_difference_in_changes_between_members_as_percent_of_their_mean_size": null}}}, {"quantity": "the polarisation that reverses by the tetragonal structure, in μC/cm²", "methods_and_checks": ["DFT, from structures that the learned potential PET-MAD proposed. Each semilocal functional has its own relaxations, and any other method is a single point on those of r²SCAN+rVV10. A film is a bulk cell, strained from its own composition's stress-free polar phase. The nearest checks against measurements follow, for r²SCAN+rVV10. The polarisation by the tetragonal route, against spontaneous ones inferred from Y-doped HfO2 films: 12% off on 3 values (mark 20%). This met our marks. That polarisation, against √3 times the remanent one of (111) HfO2 films with Ce, Y or Zr: 2.1 times as large on 5 values (mark 20%); the changes are 46% off; 2 of 2 go the right way. This missed our marks. A remanent value counts only the part of a film that is polar and switches."], "members": [{"member": "Hf0.5Zr0.5O2", "r²SCAN+rVV10": 42.5, "r²SCAN": 39.8, "PBEsol": 43.4, "LDA": 46.6}, {"member": "HfO2", "r²SCAN+rVV10": 43.0, "r²SCAN": 40.4, "PBEsol": 43.6, "LDA": 47.1}, {"member": "ZrO2", "r²SCAN+rVV10": 41.7, "r²SCAN": 38.8, "PBEsol": 42.7, "LDA": 46.2}], "agreement": {"margin": 0.3, "all methods": {"on_each_member's_sign": {"agree": 3, "disagree": 0}, "on_each_pair's_order": {"agree": 2, "disagree": 0, "too_close_to_tell": 1}}, "r²SCAN against r²SCAN+rVV10": {"on_each_member's_sign": {"agree": 3, "disagree": 0}, "on_each_pair's_order": {"agree": 3, "disagree": 0}, "mean_difference": -2.73, "mean_absolute_difference_as_percent_of_the_mean_size": 6.4, "mean_absolute_difference_in_changes_between_members_as_percent_of_their_mean_size": 23.1}, "PBEsol against r²SCAN+rVV10": {"on_each_member's_sign": {"agree": 3, "disagree": 0}, "on_each_pair's_order": {"agree": 2, "disagree": 0, "too_close_to_tell": 1}, "mean_difference": 0.833, "mean_absolute_difference_as_percent_of_the_mean_size": 2.0, "mean_absolute_difference_in_changes_between_members_as_percent_of_their_mean_size": 30.8}, "LDA against r²SCAN+rVV10": {"on_each_member's_sign": {"agree": 3, "disagree": 0}, "on_each_pair's_order": {"agree": 3, "disagree": 0}, "mean_difference": 4.23, "mean_absolute_difference_as_percent_of_the_mean_size": 10.0, "mean_absolute_difference_in_changes_between_members_as_percent_of_their_mean_size": 30.8}}}, {"quantity": "the polarisation that reverses across the cation planes, in μC/cm²", "methods_and_checks": ["DFT, from structures that the learned potential PET-MAD proposed. Each semilocal functional has its own relaxations, and any other method is a single point on those of r²SCAN+rVV10. A film is a bulk cell, strained from its own composition's stress-free polar phase. The nearest checks against measurements follow, for r²SCAN+rVV10. The polarisation by the tetragonal route, against spontaneous ones inferred from Y-doped HfO2 films: 12% off on 3 values (mark 20%). This met our marks. That polarisation, against √3 times the remanent one of (111) HfO2 films with Ce, Y or Zr: 2.1 times as large on 5 values (mark 20%); the changes are 46% off; 2 of 2 go the right way. This missed our marks. A remanent value counts only the part of a film that is polar and switches."], "members": [{"member": "Hf0.5Zr0.5O2", "r²SCAN+rVV10": 69.3, "r²SCAN": 71.4, "PBEsol": 68.7, "LDA": 67.3}, {"member": "HfO2", "r²SCAN+rVV10": 69.7, "r²SCAN": 71.8, "PBEsol": 69.1, "LDA": 67.5}, {"member": "ZrO2", "r²SCAN+rVV10": 69.0, "r²SCAN": 71.3, "PBEsol": 68.6, "LDA": 66.8}], "agreement": {"margin": 0.3, "all methods": {"on_each_member's_sign": {"agree": 3, "disagree": 0}, "on_each_pair's_order": {"agree": 1, "disagree": 0, "too_close_to_tell": 2}}, "r²SCAN against r²SCAN+rVV10": {"on_each_member's_sign": {"agree": 3, "disagree": 0}, "on_each_pair's_order": {"agree": 2, "disagree": 0, "too_close_to_tell": 1}, "mean_difference": 2.17, "mean_absolute_difference_as_percent_of_the_mean_size": 3.1, "mean_absolute_difference_in_changes_between_members_as_percent_of_their_mean_size": 28.6}, "PBEsol against r²SCAN+rVV10": {"on_each_member's_sign": {"agree": 3, "disagree": 0}, "on_each_pair's_order": {"agree": 2, "disagree": 0, "too_close_to_tell": 1}, "mean_difference": -0.533, "mean_absolute_difference_as_percent_of_the_mean_size": 0.8, "mean_absolute_difference_in_changes_between_members_as_percent_of_their_mean_size": 28.6}, "LDA against r²SCAN+rVV10": {"on_each_member's_sign": {"agree": 3, "disagree": 0}, "on_each_pair's_order": {"agree": 1, "disagree": 0, "too_close_to_tell": 2}, "mean_difference": -2.13, "mean_absolute_difference_as_percent_of_the_mean_size": 3.1, "mean_absolute_difference_in_changes_between_members_as_percent_of_their_mean_size": 28.6}}}]}